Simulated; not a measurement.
{"series": "Responses to fields and strains: Fluorite oxides with 1 Sr on cation sites and 1 anion vacancy, in a cell of 32 formula units, as a (001) film at +1% strain", "what_changes": "the host", "about": "These values are gathered from the members' own records, and the series may have further members that aren't given here. A pair of members is compared in the methods that have both. The methods disagree on it if two put it in opposite orders, each by more than any stated margin, and it's otherwise too close to tell if one is within that margin. Signs are counted likewise. A percentage is null where the mean size is within the margin. Agreement between methods doesn't show that they're right.", "quantities": [{"quantity": "the polar phase's static permittivity normal to the film", "methods_and_checks": ["DFT, for one domain at 0 K, from structures that the learned potential PET-MAD proposed. Each functional has its own relaxations. Against measurements, the static permittivity of stress-free cells in r²SCAN+rVV10 had errors of −31 to +145% (8 values) in HfO2 and its alloys and −11 to +27% (6 values) in ZrO2 and its alloys."], "members": [{"member": "Hf0.5Zr0.5O2", "r²SCAN+rVV10": 25.6, "r²SCAN": 26.6, "PBEsol": 26.5, "LDA": 24.7}, {"member": "HfO2", "r²SCAN+rVV10": 22.8, "r²SCAN": 23.9, "PBEsol": 23.9, "LDA": 22.3}, {"member": "ZrO2", "r²SCAN+rVV10": 28.5, "r²SCAN": 29.6, "PBEsol": 29.4, "LDA": 27.3}], "agreement": {"margin": 0.3, "all methods": {"on_each_member's_sign": {"agree": 3, "disagree": 0}, "on_each_pair's_order": {"agree": 3, "disagree": 0}}, "r²SCAN against r²SCAN+rVV10": {"on_each_member's_sign": {"agree": 3, "disagree": 0}, "on_each_pair's_order": {"agree": 3, "disagree": 0}, "mean_difference": 1.07, "mean_absolute_difference_as_percent_of_the_mean_size": 4.2, "mean_absolute_difference_in_changes_between_members_as_percent_of_their_mean_size": 1.8}, "PBEsol against r²SCAN+rVV10": {"on_each_member's_sign": {"agree": 3, "disagree": 0}, "on_each_pair's_order": {"agree": 3, "disagree": 0}, "mean_difference": 0.967, "mean_absolute_difference_as_percent_of_the_mean_size": 3.8, "mean_absolute_difference_in_changes_between_members_as_percent_of_their_mean_size": 3.5}, "LDA against r²SCAN+rVV10": {"on_each_member's_sign": {"agree": 3, "disagree": 0}, "on_each_pair's_order": {"agree": 3, "disagree": 0}, "mean_difference": -0.867, "mean_absolute_difference_as_percent_of_the_mean_size": 3.4, "mean_absolute_difference_in_changes_between_members_as_percent_of_their_mean_size": 12.3}}}, {"quantity": "the polar phase's e33, in C/m²", "methods_and_checks": ["DFT, for one domain at 0 K, from structures that the learned potential PET-MAD proposed. Each functional has its own relaxations. Signs are for an axis along the polarisation, as counted from the fluorite structure. This quantity wasn't checked against measurements in HfO2 or ZrO2."], "members": [{"member": "Hf0.5Zr0.5O2", "r²SCAN+rVV10": -1.77, "r²SCAN": -1.66, "PBEsol": -1.67, "LDA": -1.84}, {"member": "HfO2", "r²SCAN+rVV10": -1.68, "r²SCAN": -1.63, "PBEsol": -1.61, "LDA": -1.71}, {"member": "ZrO2", "r²SCAN+rVV10": -1.88, "r²SCAN": -1.72, "PBEsol": -1.77, "LDA": -1.98}], "agreement": {"margin": 0.015, "all methods": {"on_each_member's_sign": {"agree": 3, "disagree": 0}, "on_each_pair's_order": {"agree": 3, "disagree": 0}}, "r²SCAN against r²SCAN+rVV10": {"on_each_member's_sign": {"agree": 3, "disagree": 0}, "on_each_pair's_order": {"agree": 3, "disagree": 0}, "mean_difference": 0.107, "mean_absolute_difference_as_percent_of_the_mean_size": 6.0, "mean_absolute_difference_in_changes_between_members_as_percent_of_their_mean_size": 55.0}, "PBEsol against r²SCAN+rVV10": {"on_each_member's_sign": {"agree": 3, "disagree": 0}, "on_each_pair's_order": {"agree": 3, "disagree": 0}, "mean_difference": 0.0933, "mean_absolute_difference_as_percent_of_the_mean_size": 5.3, "mean_absolute_difference_in_changes_between_members_as_percent_of_their_mean_size": 20.0}, "LDA against r²SCAN+rVV10": {"on_each_member's_sign": {"agree": 3, "disagree": 0}, "on_each_pair's_order": {"agree": 3, "disagree": 0}, "mean_difference": -0.0667, "mean_absolute_difference_as_percent_of_the_mean_size": 3.8, "mean_absolute_difference_in_changes_between_members_as_percent_of_their_mean_size": 35.0}}}, {"quantity": "the polar phase's d33 with its plane clamped, in pm/V", "methods_and_checks": ["DFT, for one domain at 0 K, from structures that the learned potential PET-MAD proposed. Each functional has its own relaxations. Signs are for an axis along the polarisation, as counted from the fluorite structure. This quantity wasn't checked against measurements in HfO2 or ZrO2."], "members": [{"member": "Hf0.5Zr0.5O2", "r²SCAN+rVV10": -4.97, "r²SCAN": -4.62, "PBEsol": -4.87, "LDA": -5.19}, {"member": "HfO2", "r²SCAN+rVV10": -4.54, "r²SCAN": -4.4, "PBEsol": -4.55, "LDA": -4.66}, {"member": "ZrO2", "r²SCAN+rVV10": -5.47, "r²SCAN": -4.95, "PBEsol": -5.31, "LDA": -5.79}], "agreement": {"margin": 0.05, "all methods": {"on_each_member's_sign": {"agree": 3, "disagree": 0}, "on_each_pair's_order": {"agree": 3, "disagree": 0}}, "r²SCAN against r²SCAN+rVV10": {"on_each_member's_sign": {"agree": 3, "disagree": 0}, "on_each_pair's_order": {"agree": 3, "disagree": 0}, "mean_difference": 0.337, "mean_absolute_difference_as_percent_of_the_mean_size": 6.7, "mean_absolute_difference_in_changes_between_members_as_percent_of_their_mean_size": 40.9}, "PBEsol against r²SCAN+rVV10": {"on_each_member's_sign": {"agree": 3, "disagree": 0}, "on_each_pair's_order": {"agree": 3, "disagree": 0}, "mean_difference": 0.0833, "mean_absolute_difference_as_percent_of_the_mean_size": 1.8, "mean_absolute_difference_in_changes_between_members_as_percent_of_their_mean_size": 18.3}, "LDA against r²SCAN+rVV10": {"on_each_member's_sign": {"agree": 3, "disagree": 0}, "on_each_pair's_order": {"agree": 3, "disagree": 0}, "mean_difference": -0.22, "mean_absolute_difference_as_percent_of_the_mean_size": 4.4, "mean_absolute_difference_in_changes_between_members_as_percent_of_their_mean_size": 21.5}}}, {"quantity": "the tetragonal phase's static permittivity normal to the film, with its fourfold axis in the film's plane", "methods_and_checks": ["DFT, for one domain at 0 K, from structures that the learned potential PET-MAD proposed. Each functional has its own relaxations. Against measurements, the static permittivity of stress-free cells in r²SCAN+rVV10 had errors of −31 to +145% (8 values) in HfO2 and its alloys and −11 to +27% (6 values) in ZrO2 and its alloys."], "members": [{"member": "Hf0.5Zr0.5O2", "note": "In every method the tetragonal cell has distorted with the cell's own period, and only 26 to 33% of the Hf and Zr that could have eight bonds keep them. That can halve its permittivity.", "r²SCAN+rVV10": 51.1, "LDA": 42.1}, {"member": "ZrO2", "note": "In every method the tetragonal cell has distorted with the cell's own period, and only 52 to 63% of the Hf and Zr that could have eight bonds keep them. That can halve its permittivity. The tetragonal phase's ions don't respond linearly to fields of ±1 MV/cm in r²SCAN+rVV10, so its linear values may hold only for much smaller ones.", "r²SCAN+rVV10": 51.0, "PBEsol": 48.5, "LDA": 42.6}], "agreement": {"margin": 0.4, "all methods": {"on_each_member's_sign": {"agree": 2, "disagree": 0}, "on_each_pair's_order": {"agree": 0, "disagree": 0, "too_close_to_tell": 1}}, "LDA against r²SCAN+rVV10": {"on_each_member's_sign": {"agree": 2, "disagree": 0}, "on_each_pair's_order": {"agree": 0, "disagree": 0, "too_close_to_tell": 1}, "mean_difference": -8.7, "mean_absolute_difference_as_percent_of_the_mean_size": 17.0, "mean_absolute_difference_in_changes_between_members_as_percent_of_their_mean_size": null}}}, {"quantity": "the monoclinic phase's static permittivity normal to the film, with its long axis (when stress-free) along the film's normal and its twofold axis in the film's plane", "methods_and_checks": ["DFT, for one domain at 0 K, from structures that the learned potential PET-MAD proposed. Each functional has its own relaxations. Against measurements, the static permittivity of stress-free cells in r²SCAN+rVV10 had errors of −31 to +145% (8 values) in HfO2 and its alloys and −11 to +27% (6 values) in ZrO2 and its alloys."], "members": [{"member": "Hf0.5Zr0.5O2", "r²SCAN+rVV10": 16.1, "r²SCAN": 16.7, "PBEsol": 16.9, "LDA": 15.8}, {"member": "HfO2", "r²SCAN+rVV10": 15.2, "r²SCAN": 15.8, "PBEsol": 16.0, "LDA": 15.0}, {"member": "ZrO2", "r²SCAN+rVV10": 17.1, "r²SCAN": 17.7, "PBEsol": 17.8, "LDA": 16.6}], "agreement": {"margin": 0.2, "all methods": {"on_each_member's_sign": {"agree": 3, "disagree": 0}, "on_each_pair's_order": {"agree": 3, "disagree": 0}}, "r²SCAN against r²SCAN+rVV10": {"on_each_member's_sign": {"agree": 3, "disagree": 0}, "on_each_pair's_order": {"agree": 3, "disagree": 0}, "mean_difference": 0.6, "mean_absolute_difference_as_percent_of_the_mean_size": 3.7, "mean_absolute_difference_in_changes_between_members_as_percent_of_their_mean_size": 0.0}, "PBEsol against r²SCAN+rVV10": {"on_each_member's_sign": {"agree": 3, "disagree": 0}, "on_each_pair's_order": {"agree": 3, "disagree": 0}, "mean_difference": 0.767, "mean_absolute_difference_as_percent_of_the_mean_size": 4.8, "mean_absolute_difference_in_changes_between_members_as_percent_of_their_mean_size": 5.3}, "LDA against r²SCAN+rVV10": {"on_each_member's_sign": {"agree": 3, "disagree": 0}, "on_each_pair's_order": {"agree": 3, "disagree": 0}, "mean_difference": -0.333, "mean_absolute_difference_as_percent_of_the_mean_size": 2.1, "mean_absolute_difference_in_changes_between_members_as_percent_of_their_mean_size": 15.8}}}]}